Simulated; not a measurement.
{"material": "amorphous SiO₂/largely crystalline HfO₂ with an oxide layer of 50% Al and 50% Ca, at 3.6×10¹⁴ cations/cm²", "family": "thinner and thicker dipole layers between amorphous silica and largely crystalline hafnia", "design": {"dopant": "Al", "codopant": "Ca", "share": 50, "cations": 4}, "added_cations_1e14_per_cm2": {"Al": 1.81, "Ca": 1.81}, "method": "Learned potentials made this structure. NEP89 quenched the two films, and PET-MAD relaxed them, and then, with every mass set to 25 u, melted the middle of the stack at 5000 K, held it at 3200 K for 4.5 ps, cooled it to 1400 K in 9 ps and then to 100 K, and relaxed it. r²SCAN at 500 eV (PAW, Γ point, dipole correction) then relaxed it for up to 12 steps, towards 0.12 eV/Å. Atoms tagged 0 stayed where the potentials put them, and those tagged 2 moved as one body. The undoped stacks' and crystalline oxides' values were calculated beforehand in the DFT code, with the same PAW files. A threshold shift is the vacuum step of a blank, which is the same stack with a layer of HfO₂, less this stack's. The blank's layer has as many cations as this one. What HSE06 adds to the blank is taken from a blank with eight. No cell was tested for whether bonds still join the silica to the hafnia.", "check_against_measurements": "At this dose the method failed its check. With La, Al and Y, mean shifts from the blank were 0.165 V off, where predicting no shift gives 0.166, though the three came out in the measured order. From the stack with no layer, which wasn't the check's zero, they were 0.05 V off. The measured values were interpolated or scaled from other doses, and the other elements and quantities are unchecked at this one. Measured with Al alone, in other stacks: +40 mV for each 10¹⁴/cm² (Suarez-Segovia et al., IEEE Electron Device Letters), and +0.12 V for 0.56 nm of its oxide (Zheng et al., IEEE Transactions on Electron Devices, 2022). No measured shift was compared for Ca.", "limits": "There is no silicon channel, gate metal or fixed charge, and the layer was put at the interface by hand. The potentials have no explicit long-range electrostatics. PET-MAD's energies favour large dipoles more than r²SCAN's do, so it probably exaggerates differences between layers. The slab's free faces can set its gap. The melt's height is fixed by an assumed volume for each oxide, which the added thickness mostly repeats.", "note": "This is one small glass. Its step scatters from glass to glass by 0.6 to 1.2 V, depending on the layer, so only the mean of many is a prediction. A state's shares are as the DFT code divides it among the atoms, and another division would give other shares.", "zero_of_the_shifts": "The blank only adds HfO₂ to HfO₂, which should shift nothing, yet its vacuum step lies 0.21 ± 0.05 V from that of the stack with no layer, for an unknown cause. So the zero of these shifts is unsure by about that much, and those from the blank were mostly more negative than the measured ones.", "threshold_shift_of_all_cells_V": {"mean": -0.305, "standard_error": 0.076, "cells": 128, "mean_from_the_stack_with_no_layer": -0.091}, "r2SCAN": {"vacuum_step_hafnia_less_silica_eV": -1.07, "slab_gap_eV": 4.137, "highest_filled_state_shares": {"O": 0.95, "Si": 0.0, "Hf": 0.03, "Al": 0.0, "Ca": 0.01}, "lowest_empty_state_shares": {"O": 0.46, "Si": 0.01, "Hf": 0.51, "Al": 0.02, "Ca": 0.01}, "threshold_shift_V": -0.359, "largest_force_left_eV_per_angstrom": 0.108, "dopants": {"Al": {"effective_coordination_number": 3.98, "oxygen_bond_angstrom": 1.761, "share_of_its_oxygens_on_Si": 0.25, "share_of_its_oxygens_on_Hf": 0.75}, "Ca": {"effective_coordination_number": 4.69, "oxygen_bond_angstrom": 2.373, "share_of_its_oxygens_on_Si": 0.36, "share_of_its_oxygens_on_Hf": 0.82}}, "Si_O_Si_bridges": 45, "oxygens_on_one_Si": 6, "O_O_bonds": 0}, "structure_from_the_learned_potentials": {"cell_angstrom": [10.5, 10.5, 28.0], "elements": "O O O O O Si Si O O O O O O O Si O O Si O O O Si Si Si Si O O Si O O O Si O Si O O O O O O O Si O O O Si O Si O O Si Si O O Si O Si O O Si Si O O O Si O Si O O Si O Si O O O O Hf Hf O Hf Hf O O O O O O O O Hf O O Hf Hf O Hf O Hf Hf O O O Hf O Hf Hf O Hf O Hf O O O O Hf O Hf Hf O Hf O Hf O Hf O O O O O O O O O O O O O O O Hf Hf Hf O O Al O Al O O O Ca O Ca", "tags": "000100001100000111100001011101001111100100100110101111101101001110011110211212212211111222212122211111211222112122121222111211122212112221212112111111111", "positions_angstrom": [[8.595, 2.858, 5.43], [7.49, 2.323, 7.74], [4.572, 2.184, 8.024], [2.487, 5.347, 14.611], [8.938, 7.068, 8.681], [7.246, 3.088, 6.331], [4.482, 1.883, 6.435], [7.182, 4.684, 6.613], [7.384, 2.721, 12.468], [4.729, 0.067, 9.657], [0.291, 10.341, 8.094], [3.583, 8.041, 5.978], [9.866, 8.601, 6.388], [5.073, 6.066, 6.542], [10.054, 2.414, 6.032], [8.606, 6.02, 10.737], [1.265, 6.602, 12.456], [4.7, 1.664, 9.536], [3.434, 2.384, 10.294], [5.875, 2.416, 5.751], [7.478, 7.368, 6.579], [3.532, 6.531, 6.582], [8.811, 2.454, 8.662], [4.802, 7.549, 11.747], [6.568, 6.095, 7.116], [9.033, 4.072, 9.209], [2.415, 10.271, 10.728], [3.477, 3.69, 11.257], [2.935, 6.519, 8.102], [3.902, 6.515, 12.599], [10.207, 0.818, 5.694], [3.209, 9.513, 6.565], [3.337, 4.938, 10.196], [9.752, 9.886, 12.211], [0.695, 0.061, 12.655], [2.644, 1.802, 12.756], [8.994, 1.19, 9.599], [2.65, 5.409, 5.768], [6.499, 6.269, 8.737], [6.069, 2.024, 10.302], [4.184, 0.282, 6.19], [2.167, 3.931, 6.309], [2.474, 4.237, 12.433], [8.343, 9.506, 8.207], [10.048, 2.59, 7.642], [7.024, 5.96, 10.26], [8.56, 0.406, 12.704], [9.527, 10.202, 9.104], [6.675, 4.423, 10.486], [0.786, 3.398, 5.606], [2.51, 5.817, 13.047], [2.251, 0.318, 12.265], [9.791, 9.58, 10.584], [3.962, 8.168, 10.49], [9.586, 5.646, 9.465], [2.064, 4.099, 7.943], [3.504, 9.527, 9.744], [3.261, 9.964, 13.262], [1.741, 9.798, 5.97], [6.288, 3.194, 11.385], [8.673, 8.107, 7.412], [3.147, 9.31, 8.168], [0.737, 5.676, 9.496], [5.402, 8.674, 12.722], [4.889, 9.89, 13.626], [3.262, 2.797, 5.904], [2.335, 5.307, 9.014], [6.146, 6.855, 11.233], [5.892, 0.625, 13.235], [7.368, 1.309, 13.347], [9.614, 8.523, 13.008], [0.245, 10.005, 6.504], [3.882, 2.726, 22.504], [5.309, 4.58, 17.122], [7.651, 1.882, 14.839], [1.441, 2.725, 22.564], [9.07, 1.022, 18.295], [2.59, 4.474, 22.139], [9.09, 7.974, 20.55], [2.846, 3.008, 14.392], [0.002, 6.224, 21.04], [9.131, 9.729, 22.5], [4.738, 6.166, 18.988], [5.181, 7.721, 17.137], [5.645, 1.041, 16.941], [5.162, 9.715, 18.872], [2.92, 9.864, 17.721], [9.13, 2.728, 22.502], [6.689, 2.726, 22.557], [2.589, 0.974, 22.138], [6.37, 0.977, 20.739], [7.313, 8.168, 15.652], [7.836, 4.476, 22.131], [3.758, 4.212, 18.448], [1.44, 9.722, 22.563], [0.003, 2.726, 21.034], [9.093, 0.982, 20.546], [1.134, 2.703, 16.959], [4.073, 0.988, 18.281], [9.909, 7.411, 16.71], [2.27, 4.542, 17.122], [2.223, 7.148, 17.586], [2.589, 7.973, 22.14], [7.936, 9.756, 17.867], [1.208, 6.167, 16.21], [5.251, 6.226, 21.03], [6.366, 4.477, 20.74], [7.837, 7.975, 22.132], [4.851, 9.656, 15.201], [6.328, 2.982, 16.125], [3.842, 0.977, 20.552], [7.914, 2.76, 17.802], [6.69, 6.227, 22.555], [3.883, 9.729, 22.509], [9.244, 8.097, 18.442], [3.841, 7.98, 20.553], [3.654, 8.14, 18.45], [7.839, 0.977, 22.13], [1.118, 0.975, 20.748], [0.005, 9.724, 21.033], [7.648, 6.236, 17.841], [9.047, 4.448, 18.399], [5.058, 2.729, 18.959], [5.252, 2.726, 21.031], [0.905, 3.183, 14.962], [7.49, 4.672, 15.536], [2.612, 2.433, 18.433], [1.116, 4.477, 20.753], [1.442, 6.224, 22.57], [3.885, 6.226, 22.506], [10.28, 9.709, 18.928], [6.69, 9.727, 22.558], [10.143, 4.623, 16.766], [10.082, 6.234, 19.004], [9.087, 4.482, 20.547], [3.838, 4.48, 20.55], [9.131, 6.225, 22.511], [10.297, 2.82, 18.875], [1.118, 7.97, 20.751], [6.192, 9.46, 16.758], [5.251, 9.727, 21.034], [8.349, 6.519, 15.735], [1.327, 7.794, 14.931], [6.367, 7.977, 20.741], [0.212, 7.351, 13.616], [2.628, 1.64, 15.934], [5.88, 6.153, 17.632], [10.319, 1.149, 16.842], [4.875, 3.604, 12.069], [9.77, 6.047, 14.397], [2.218, 9.832, 15.572], [4.772, 3.058, 14.956], [9.313, 3.713, 14.489]]}, "structure_after_r2SCAN": {"cell_angstrom": [10.5, 10.5, 28.0], "elements": "O O O O O Si Si O O O O O O O Si O O Si O O O Si Si Si Si O O Si O O O Si O Si O O O O O O O Si O O O Si O Si O O Si Si O O Si O Si O O Si Si O O O Si O Si O O Si O Si O O O O Hf Hf O Hf Hf O O O O O O O O Hf O O Hf Hf O Hf O Hf Hf O O O Hf O Hf Hf O Hf O Hf O O O O Hf O Hf Hf O Hf O Hf O Hf O O O O O O O O O O O O O O O Hf Hf Hf O O Al O Al O O O Ca O Ca", "tags": "000100001100000111100001011101001111100100100110101111101101001110011110211212212211111222212122211111211222112122121222111211122212112221212112111111111", "positions_angstrom": [[8.595, 2.858, 5.43], [7.49, 2.323, 7.74], [4.572, 2.184, 8.024], [2.176, 5.108, 14.527], [8.938, 7.068, 8.681], [7.246, 3.088, 6.331], [4.482, 1.883, 6.435], [7.182, 4.684, 6.613], [7.258, 2.547, 12.489], [4.624, 0.02, 9.737], [0.291, 10.341, 8.094], [3.583, 8.041, 5.978], [9.866, 8.601, 6.388], [5.073, 6.066, 6.542], [10.054, 2.414, 6.032], [8.549, 6.026, 10.722], [0.988, 6.348, 12.373], [4.642, 1.607, 9.528], [3.38, 2.33, 10.281], [5.875, 2.416, 5.751], [7.478, 7.368, 6.579], [3.532, 6.531, 6.582], [8.811, 2.454, 8.662], [4.62, 7.367, 11.729], [6.568, 6.095, 7.116], [9.041, 4.077, 9.203], [2.218, 10.17, 10.636], [3.443, 3.647, 11.21], [2.935, 6.519, 8.102], [3.639, 6.389, 12.568], [10.207, 0.818, 5.694], [3.209, 9.513, 6.565], [3.348, 4.914, 10.174], [9.554, 9.692, 12.174], [0.503, -0.186, 12.665], [2.37, 1.621, 12.689], [9.018, 1.195, 9.604], [2.65, 5.409, 5.768], [6.499, 6.269, 8.737], [6.018, 1.95, 10.282], [4.184, 0.282, 6.19], [2.167, 3.931, 6.309], [2.351, 4.071, 12.333], [8.343, 9.506, 8.207], [10.048, 2.59, 7.642], [6.969, 5.876, 10.262], [8.35, 0.206, 12.649], [9.527, 10.202, 9.104], [6.748, 4.306, 10.479], [0.786, 3.398, 5.606], [2.263, 5.63, 12.985], [2.027, 0.144, 12.193], [9.698, 9.498, 10.546], [3.837, 8.083, 10.482], [9.568, 5.658, 9.463], [2.064, 4.099, 7.943], [3.408, 9.462, 9.754], [3.059, 9.749, 13.106], [1.741, 9.798, 5.97], [6.241, 3.112, 11.367], [8.673, 8.107, 7.412], [3.147, 9.31, 8.168], [0.727, 5.679, 9.482], [5.249, 8.445, 12.733], [4.658, 9.702, 13.528], [3.262, 2.797, 5.904], [2.335, 5.307, 9.014], [5.947, 6.621, 11.234], [5.65, 0.43, 13.083], [7.131, 1.077, 13.286], [9.35, 8.301, 12.898], [0.245, 10.005, 6.504], [3.398, 2.419, 22.373], [4.913, 4.28, 17.012], [7.326, 1.571, 14.811], [0.957, 2.418, 22.434], [8.659, 0.713, 18.163], [2.106, 4.168, 22.008], [8.606, 7.667, 20.419], [2.496, 2.792, 14.336], [-0.482, 5.917, 20.909], [8.647, 9.423, 22.37], [4.311, 5.87, 18.85], [4.739, 7.434, 17.007], [5.242, 0.765, 16.864], [4.709, 9.418, 18.739], [2.495, 9.549, 17.547], [8.646, 2.422, 22.372], [6.205, 2.42, 22.426], [2.105, 0.667, 22.007], [5.886, 0.67, 20.608], [6.898, 7.874, 15.568], [7.352, 4.169, 22.001], [3.339, 3.923, 18.323], [0.957, 9.416, 22.432], [-0.48, 2.419, 20.903], [8.609, 0.676, 20.416], [0.715, 2.402, 16.849], [3.612, 0.694, 18.132], [9.496, 7.09, 16.586], [1.881, 4.223, 16.958], [1.789, 6.806, 17.518], [2.106, 7.666, 22.009], [7.519, 9.473, 17.749], [0.802, 5.859, 16.107], [4.768, 5.92, 20.899], [5.882, 4.17, 20.61], [7.353, 7.669, 22.001], [4.533, 9.473, 15.095], [5.961, 2.683, 16.048], [3.358, 0.67, 20.422], [7.498, 2.458, 17.681], [6.206, 5.92, 22.425], [3.399, 9.422, 22.379], [8.803, 7.786, 18.305], [3.357, 7.674, 20.422], [3.213, 7.835, 18.322], [7.355, 0.67, 21.999], [0.634, 0.669, 20.618], [-0.479, 9.417, 20.903], [7.219, 5.945, 17.69], [8.622, 4.15, 18.264], [4.605, 2.428, 18.824], [4.768, 2.419, 20.9], [0.534, 2.918, 14.846], [7.114, 4.367, 15.401], [2.166, 2.146, 18.325], [0.632, 4.17, 20.622], [0.959, 5.917, 22.44], [3.402, 5.92, 22.376], [9.833, 9.399, 18.799], [6.207, 9.42, 22.427], [9.739, 4.322, 16.642], [9.633, 5.923, 18.872], [8.603, 4.176, 20.417], [3.355, 4.174, 20.419], [8.647, 5.919, 22.381], [9.859, 2.522, 18.745], [0.634, 7.664, 20.62], [5.774, 9.179, 16.684], [4.768, 9.42, 20.904], [7.938, 6.23, 15.584], [0.961, 7.5, 14.846], [5.884, 7.671, 20.61], [-0.121, 7.068, 13.504], [2.249, 1.366, 15.839], [5.451, 5.872, 17.488], [9.916, 0.84, 16.719], [4.836, 3.58, 12.02], [9.397, 5.779, 14.254], [1.842, 9.579, 15.39], [4.423, 2.751, 14.844], [8.952, 3.436, 14.355]]}, "run_times": ["melt and quench of 2 cells with the learned potential PET-MAD, 64 runs (153 atoms): 3,004 to 7,152 s each on 4 vCPUs (AMD EPYC).", "r²SCAN relaxation, 128 runs (153 atoms): 80 to 699 s each on 16 vCPUs (AMD EPYC, Intel Xeon).", "HSE06 single point, 4 runs (153 atoms): 375 to 753 s each on 16 vCPUs (AMD EPYC, Intel Xeon)."]}